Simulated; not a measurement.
{"formula": "CaTiN2", "space_group": "Pna2_1", "property": "spin–orbit splittings at the band edges", "method": {"name": "r²SCAN with spin–orbit coupling", "program": "dft", "known_error": "In our tests on 11 semiconductors with no atom heavier than tellurium, r²SCAN's split-off energies were typically 5% under the measured ones (in Carrier and Wei, arXiv:cond-mat/0403409), while its gaps are usually too narrow, and its spin splittings have had only one test against measurement (Sakano et al., arXiv:1205.3005)."}, "notes": ["The bands, and so the gap, were made self-consistent with spin–orbit coupling, with no atom moved.", "Coordinates of k are in the reciprocal axes of the conventional cell.", "The remaining notes are on the crystal's structure and ground state.", "The gap in r²SCAN is typically 20 to 30% too narrow, by our tests."], "values": {"r²SCAN_gap_without_the_coupling_eV": 2.38, "r²SCAN_gap_with_the_coupling_eV": 2.38, "valence_top_at": "Γ", "conduction_bottom_at": "near k = (0.29, 0, 0)", "valence_spin_splitting_meV": 0, "valence_spin_splitting_coefficient_α_eV_Å": "under 0.05", "conduction_spin_splitting_meV": 2}, "structure": {"cell": {"a": 6.025, "b": 7.364, "c": 5.288}, "sites": [["Ca", "4a", 0.0871, 0.1206, 0], ["Ti", "4a", 0.0663, 0.6264, 0.0251], ["N", "4a", 0.0449, 0.5929, 0.3797], ["N", "4a", 0.1171, 0.1604, 0.4622]], "relaxed_in": "r²SCAN", "starting_structure": "a calculated one from the Alexandria database"}, "ground_state": {"method": "r²SCAN", "program": "dft", "energy_above_hull_meV_per_atom": 14, "magnetic_order": "none"}, "notes_on_the_results": {"notes": ["Without the coupling, neither edge is a threefold level that lies clear of the other bands, so no split-off energy is given.", "Spins at the valence edge: the band's two branches lie within 1 meV of each other. Near Γ they have no splitting that is linear in k, or one with a coefficient under 0.05 eV Å. The fit gives about 0.010, which is too small to be resolved here.", "Spins at the conduction edge: the band's two branches lie 2.3 meV apart. The edge is a valley away from the k-points at which time reversal makes them meet, so it has no linear coefficient.", "The remaining notes are on the crystal's structure and ground state.", "The crystal lies 14 meV per atom above another structure of this formula, a measured one (COD 4002732) in space group Pmmn."]}, "run_times": {"this_property": ["r²SCAN+SOC single point with band energies (16 atoms, 54 k-points, with a search for the band edges over many further k-points): 49 s on 16 vCPUs (AMD EPYC)."]}}